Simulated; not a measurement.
{"formula": "CaNiF5", "space_group": "C2/c", "property": "effective masses", "method": {"name": "r²SCAN+U without spin–orbit coupling or phonons, as the bare bands' conductivity masses, averaged over each edge's carriers at 300 K", "program": "The DFT code and BoltzTraP2 26.3.1"}, "notes": ["A carrier's mass is the harmonic mean over directions.", "The distance to the next band is the least at one k-point, among the states within 0.1 eV of the edge.", "The moments are held in their order, which a real crystal may have lost at 300 K. Another order, even of nearly the same energy, can halve or double a heavy mass.", "Values are capped at 50 mₑ. A heavier mass is only rough, and the interpolation's noise can make it far too light.", "These masses can depend strongly on the U, and with the same U two codes differed by a quarter in one of our tests. Real carriers in such a crystal may hop as small polarons, which are left out.", "Coordinates of k are in the reciprocal axes of the conventional cell.", "The remaining notes are on the crystal's structure and ground state.", "In our tests on five chlorides and bromides, the gap in r²SCAN with a U was up to 1.5 eV too narrow. We have tested no fluoride, whose gap may be several eV too narrow.", "r²SCAN+U can choose the wrong magnetic order, or give one to a crystal that really has none."], "caution": "Some of these results are doubtful; see the notes after them.", "values": {"electron_mass_mₑ": 5.2, "electron_masses_by_direction_mₑ": {"along b": 2.0, "at 2° from a": 22, "at 2° from the normal to the ab plane": "over 50"}, "electron_density_of_states_mass_mₑ": 6.8, "effective_density_of_conduction_states_at_300_K_per_cm3": 4.5e+20, "conduction_bottom_at": "zone-boundary point k = (1, 0, 0)", "distance_to_the_next_conduction_band_of_its_spin_eV": 1.44, "hole_mass_mₑ": 2.8, "hole_masses_by_direction_mₑ": {"along c": 1.2, "along b": 4.0, "normal to the bc plane": "over 50"}, "hole_density_of_states_mass_mₑ": 6.7, "effective_density_of_valence_states_at_300_K_per_cm3": 4.3e+20, "valence_top_at": "zone-boundary point k = (0.5, 0.5, −0.5)", "distance_to_the_next_valence_band_of_its_spin_eV": 0.4}, "structure": {"cell": {"a": 8.871, "b": 6.215, "c": 7.71, "beta": 115.99}, "sites": [["Ca", "4e", 0, 0.4503, 0.25], ["Ni", "4a", 0, 0, 0], ["F", "4e", 0, 0.077, 0.25], ["F", "8f", 0.0107, 0.2934, 0.9721], ["F", "8f", 0.2226, 0.0163, 0.6146]], "relaxed_in": "r²SCAN+U (U = 2.4 eV on Ni)", "starting_structure": "a calculated one from the Materials Project"}, "ground_state": {"method": "r²SCAN+U", "program": "dft", "energy_above_hull_meV_per_atom": 0, "magnetic_order": "antiferromagnetic"}, "notes_on_the_results": {"notes": ["Electrons, whose edge lies at the zone-boundary point k = (1, 0, 0): 1.96 mₑ along b, 21.6 at 2° from a and 54 at 2° from the normal to the ab plane, with a harmonic mean of 5.22. Their density-of-states mass, with all bands and valleys, is 6.82 mₑ. At the edge's own wavevector, the next band of its spin lies 1.51 eV higher. Among the states within 0.1 eV of the edge, that vertical distance falls to about 1.44 eV.", "Holes, whose edge lies at the zone-boundary point k = (0.5, 0.5, −0.5): 1.20 mₑ along c, 4.02 along b and 300 normal to the bc plane, with a harmonic mean of 2.76. Their density-of-states mass, with all bands and valleys, is 6.69 mₑ. At the edge's own wavevector, the next band of its spin lies 0.54 eV lower. Among the states within 0.1 eV of the edge, that vertical distance falls to about 0.40 eV.", "The gap of these bands, 1.64 eV, is well under HSE06's, 3.45, but HSE06 can overstate the gaps of such compounds, so either may be the nearer."], "on_the_method": {"known_error": "We have no test on magnets or on bands as narrow as its electrons', whose masses depend strongly on the functional and the U, and whose real carriers often hop as small polarons."}}, "run_times": {"this_property": ["r²SCAN+U single point with band energies, 5 runs (14 atoms, 245 k-points, spin-polarised): from 35 s (bands at 268 k-points) to 47 s (bands at 320 k-points) on 16 vCPUs (AMD EPYC), summing to 3.3 min.", "BoltzTraP2, band interpolation and Boltzmann transport (14 atoms, 6 bands, 660 irreducible k-points): 11 s on 4 vCPUs (Intel Xeon).", "Together these used 53 vCPU-minutes."]}}